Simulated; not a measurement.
{"formula": "Dy2Co3Ge5", "space_group": "C2/c", "property": "Bader charges", "method": {"name": "r²SCAN, with Bader's analysis of the density", "program": "our DFT code", "known_error": "In our tests on ten compounds of lanthanides with 4f in the core, our DFT code's charge on the lanthanide was 0.03 to 0.08 e higher than VASP's, and no other element's differed by more."}, "notes": ["Sites are numbered by element in the order of the structure's list, and are given only where an element's atoms differ by 0.05 e or more.", "A Bader charge is not an oxidation state: in a salt it's usually smaller, and in an alloy it also counts how the atoms share the space.", "Our own script averages the atoms' charges, and gives any maximum of the density on a bond between two like atoms of a non-metal or metalloid to those atoms.", "Electrons between the atoms, as in an electride, count as an atom's unless the density has a maximum there.", "The remaining notes are on the crystal's structure and ground state.", "Dy is calculated as trivalent, with its 4f electrons held in the core, so their moment and levels are left out. Its PAW file is pslibrary's, regenerated with an added f projector that was set by agreement with VASP.", "r²SCAN can give a metal moments that are too large, or that the real one lacks, and can choose the wrong order."], "structure": {"cell": {"a": 11.025, "b": 11.672, "c": 5.729, "beta": 119.84}, "sites": [["Dy", "8f", 0.2344, 0.1371, 0.233], ["Co", "4e", 0, 0.5039, 0.25], ["Co", "8f", 0.1022, 0.1394, 0.6169], ["Ge", "4e", 0, 0.0066, 0.25], ["Ge", "4e", 0, 0.2688, 0.25], ["Ge", "4e", 0, 0.7208, 0.25], ["Ge", "8f", 0.1656, 0.406, 0.1698]], "relaxed_in": "r²SCAN", "starting_structure": "a calculated one from the Materials Project"}, "values": {"mean_charges_e": {"Dy": 1.6, "Co": -0.4, "Ge": -0.4}, "charges_of_unlike_sites_e": {"Co1": -0.17, "Co2": -0.51, "Ge1": -0.3, "Ge2": -0.4, "Ge3": -0.37, "Ge4": -0.47}, "mean_basin_volumes_Å3": {"Dy": 15.8, "Co": 13.7, "Ge": 17.4}}, "ground_state": {"method": "r²SCAN", "program": "our DFT code", "energy_above_hull_meV_per_atom": 0, "magnetic_order_without_4f_moments": "ferromagnetic"}, "run_times": {"this_property": ["Our DFT code, r²SCAN single point with Bader charges (20 atoms, 384 k-points, spin-polarised): 3.1 min on 16 vCPUs (AMD EPYC)."]}}